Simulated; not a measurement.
{"property": "core-level binding energies and their shifts (XPS)", "surface": "bare NiSi(010), in the setting Pnma, whose b is the shortest axis", "species": "SiH3(NSi2H6) (trisilylamine), adsorbed whole. 1 of its Si is bonded to 2 Ni of the surface; 1 of its Si is bonded to 1 Ni of the surface; 3 of its H are each bonded to 1 Ni of the surface; its N is bonded to 1 Si of the surface.", "structure_from": "r²SCAN+rVV10 in our DFT code relaxed it, after a search with a learned potential. It's the lowest structure found in which the adsorbate stays whole, but the search also met a lower product of a reaction. In that functional it lies at -2.01 eV from the clean slab and the free adsorbate.", "series": ["Core levels after adsorption of the monoaminosilanes on bare NiSi(010), in the setting Pnma, whose b is the shortest axis, changing the amino group", "Core levels after adsorption of SiH3(NSi2H6) on bare silicides and aluminides, changing the compound"], "slab": "The slab was cut from the bulk crystal, with 5 atomic layers. The lowest 2 are held at the bulk's places. Here its cell has 40 Ni, 43 Si, 9 H and N in all, on 1.13 nm², which makes 0.89 of the added species per nm². This five-layer slab takes a (1×2) distortion of up to 0.5 Å, which is calculated and not a measured one, and an adsorbate can change it. The clean face is metastable, as a rearranged form of a slab of 80 atoms lies about 0.1 eV lower in r²SCAN+rVV10.", "definition": "A binding energy is the energy that takes one electron out of that atom's core shell, with the other electrons relaxed and the nuclei held, as in the main line of an X-ray photoelectron spectrum (XPS). It counts from the Fermi level. For a shift from a gas, the clean face's work function is added. A shift is this line less the other, so that a positive one is a higher binding energy. Its initial-state part is the change in the depth of the shell's Kohn–Sham level without a hole, and its final-state part is the rest, which is negative where the hole is better screened. Satellites, multiplets and vibrations are left out.", "method": "Plane-wave PAW DFT in VASP 6.6.1, in r²SCAN, RPBE and PBEsol, all on that one structure, with a cutoff of 450 eV, real-space projectors, Gaussian smearing of 0.15 eV, a shifted 3×3 mesh, and the Coulomb kernel cut off across the vacuum. The PAW files are Ni, Si_GW, H and N_GW. Each energy is the difference of two self-consistent total energies, with and without the hole (ΔSCF). The hole is spherical and has no spin, and the rest of the core is frozen. The runs have no spin. The electron goes to the Fermi level. Our own classical correction, for a charge and its mirror image with the calculated dipole, takes out the repulsion of the hole's periodic images. Charges are Bader's, from critic2, and count the hole's own. They're only a rough guide to a shift, since a hole makes its atom's basin swell, and the border between two atoms of one element moves easily. So a species' gain of Bader electrons overstates what the hole draws from the slab, most of all where its atom is bonded to the surface. A bond here is a distance within about 0.4 Å of the sum of two covalent radii. For H that is 0.3 Å, but one of the species' that bridges to the surface stays bonded until it's about a fifth further off than in the free molecule.", "scale": "The calculation gives only differences, so each functional is made to match one measured line of each element, which no shift depends on: Si 2p3/2 at 107.1 eV in SiH4 gas (our estimate from the 107.3 eV that Ozaki et al., 2016 give for Si 2p, which we take for the doublet's centre); N 1s at 405.52 eV in NH3 gas (as given by Jana and Herbert, 2023); Ni 2p3/2 at 852.8 eV from the Fermi level in NiAl (as given by Hsu et al., 1988).", "known_errors": "Our lab check was on faces of metals, clean and with atoms or small molecules. r²SCAN missed 19 measured shifts of the substrate's own top atoms by 0.07 eV on average, or 20% of their mean size (RPBE by 0.06 eV and PBEsol by 0.06 eV), and by 0.1 at most, and had the right sign in 15 of the 15 of 0.2 eV or more. It missed 34 binding energies by 0.20 eV on average, or 0.05% (RPBE by 0.26 eV and PBEsol by 0.27 eV), and by 0.7 at most. In a change of those from one species or surface to another it missed by 0.29 eV, or 23% of the changes' mean size. That met our own marks. It had no case like this one, with such a species on this sort of substrate, so these values' errors may be larger. The scale of Ni is set in a metallic crystal, and carries over to other materials less well. On such scales r²SCAN's binding energies of gases were off from measurements by -0.1 to +0.1 eV for Sn, -1.2 to -0.3 eV for Ti, -1.1 to -0.3 eV for Cr, +0.3 to +0.4 eV for Fe and +0.2 to +0.9 eV for Co (at most 0.3%), and no other element was tested. A distance between such a line and another element's has that error too, and shifts between like compounds should be surer. On the molecules by which we chose the PAW files, r²SCAN's shifts differed on average from those of all-electron PySCF, whose whole core relaxes, by 0.18 eV for Si (7%; 6 molecules; 0.11 eV in the final-state part alone), 0.04 eV for N (1%; 8 molecules; 0.02 eV in the final-state part alone) and 0.08 eV for Ni (8%; 3 molecules; 0.23 eV in the final-state part alone). In tests on Al, Cu or Ru, a line moved by 0.02 eV on average and 0.07 at most with the holes twice as far apart, at the same coverage (6 holes, in PBEsol); by 0.01 eV on average and 0.02 at most with a finer k-mesh (6 holes, in PBEsol); by 0.04 eV on average and 0.14 at most with a cutoff of 600 eV and exact projectors (6 holes, in r²SCAN). At the top of a tall species the holes' distance moved one by 0.11 eV. No thicker slab of a metal was tested. No shift of a surface species from a free molecule was checked against measurements, and such a one also has the error of the face's vacuum level. The lines are for this coverage, and include the field of the species in the other cells. In three PBEsol tests outside metals, a quarter of the coverage moved a line by 0.14 to 0.37 eV, or 14 to 27% of the species' change to the vacuum level. A line also depends on its structure: bonds 0.02 Å shorter moved one molecule's Hf 4f by 0.22 eV.", "doubts_on_the_structure": ["It counts as whole, but has 1 Si–H bond stretched by over 18%, and so has gone part of the way to a reaction."], "substrate": {"about": "Its own lines are of a hole in a supercell of 96 atoms of the bulk crystal, at the slab's calculated lattice. The scales' crystals have lattices of their own, so even a pure metal's line can differ a little from the one that sets its scale.", "binding_energy_eV": {"Ni 2p3/2": {"r²SCAN": 853.74, "RPBE": 853.68, "PBEsol": 853.66}, "Si 2p3/2": {"r²SCAN": 99.57, "RPBE": 99.68, "PBEsol": 99.77}}, "clean_face's_work_function_eV": {"r²SCAN": 4.72, "RPBE": 4.54, "PBEsol": 4.73}, "work_function_with_the_species_in_r²SCAN_eV": 4.16}, "lines": [{"line": "Si 2p3/2", "atom": "Si1", "which_is": "Si in SiH3(NSi2H6), bonded to 3 H and N, and to 2 Ni of the surface", "atoms_like_it_with_itself": 1, "bond_lengths_ang": {"H": [1.48, 1.66, 1.7], "N": [1.86], "surface Ni": [2.21, 2.31]}, "height_over_the_clean_face's_outermost_heavy_atom_ang": 2.0, "binding_energy_eV": {"r²SCAN": 101.11, "RPBE": 101.07, "PBEsol": 101.08}, "shifts": [{"from": "the substrate's own line", "eV": {"r²SCAN": 1.54, "RPBE": 1.39, "PBEsol": 1.31}, "initial-state_part_in_r²SCAN_eV": 0.84, "final-state_part_in_r²SCAN_eV": 0.7}, {"from": "free SiH3(NSi2H6)'s Si bonded to 3 H and N", "eV": {"r²SCAN": -1.33, "RPBE": -1.47, "PBEsol": -1.3}, "initial-state_part_in_r²SCAN_eV": 1.66, "final-state_part_in_r²SCAN_eV": -2.99}], "in_r²SCAN": {"bader_charge_without_and_with_the_hole_e": [2.26, 1.18], "species'_gain_of_bader_electrons_with_the_hole": 1.05, "correction_for_the_hole's_images_already_included_eV": -0.01}}, {"line": "N 1s", "atom": "N2", "which_is": "N in SiH3(NSi2H6), bonded to 3 Si, and to Si of the surface", "atoms_like_it_with_itself": 1, "bond_lengths_ang": {"Si": [1.79, 1.86, 1.9], "surface Si": [1.89]}, "height_over_the_clean_face's_outermost_heavy_atom_ang": 1.8, "binding_energy_eV": {"r²SCAN": 398.61, "RPBE": 398.57, "PBEsol": 398.73}, "shifts": [{"from": "free SiH3(NSi2H6)'s N bonded to 3 Si", "eV": {"r²SCAN": -0.54, "RPBE": -0.69, "PBEsol": -0.55}, "initial-state_part_in_r²SCAN_eV": 2.12, "final-state_part_in_r²SCAN_eV": -2.66}], "in_r²SCAN": {"bader_charge_without_and_with_the_hole_e": [-2.35, -1.81], "species'_gain_of_bader_electrons_with_the_hole": 0.69, "correction_for_the_hole's_images_already_included_eV": -0.01}}, {"line": "Si 2p3/2", "atom": "Si3", "which_is": "Si in SiH3(NSi2H6), bonded to 3 H and N, and to Ni of the surface", "atoms_like_it_with_itself": 1, "bond_lengths_ang": {"H": [1.49, 1.49, 1.77], "N": [1.9], "surface Ni": [2.28]}, "height_over_the_clean_face's_outermost_heavy_atom_ang": 2.0, "binding_energy_eV": {"r²SCAN": 100.62, "RPBE": 100.63, "PBEsol": 100.65}, "shifts": [{"from": "the substrate's own line", "eV": {"r²SCAN": 1.06, "RPBE": 0.95, "PBEsol": 0.88}, "initial-state_part_in_r²SCAN_eV": 0.38, "final-state_part_in_r²SCAN_eV": 0.68}, {"from": "free SiH3(NSi2H6)'s Si bonded to 3 H and N", "eV": {"r²SCAN": -1.81, "RPBE": -1.92, "PBEsol": -1.73}, "initial-state_part_in_r²SCAN_eV": 1.2, "final-state_part_in_r²SCAN_eV": -3.01}], "in_r²SCAN": {"bader_charge_without_and_with_the_hole_e": [2.25, 1.35], "species'_gain_of_bader_electrons_with_the_hole": 0.98, "correction_for_the_hole's_images_already_included_eV": -0.01}}, {"line": "Si 2p3/2", "atom": "Si4", "which_is": "Si in SiH3(NSi2H6), bonded to 3 H and N", "atoms_like_it_with_itself": 1, "bond_lengths_ang": {"H": [1.48, 1.48, 1.48], "N": [1.79]}, "height_over_the_clean_face's_outermost_heavy_atom_ang": 2.8, "binding_energy_eV": {"r²SCAN": 101.36, "RPBE": 101.31, "PBEsol": 101.25}, "shifts": [{"from": "the substrate's own line", "eV": {"r²SCAN": 1.79, "RPBE": 1.63, "PBEsol": 1.48}, "initial-state_part_in_r²SCAN_eV": 0.33, "final-state_part_in_r²SCAN_eV": 1.46}, {"from": "free SiH3(NSi2H6)'s Si bonded to 3 H and N", "eV": {"r²SCAN": -1.08, "RPBE": -1.24, "PBEsol": -1.13}, "initial-state_part_in_r²SCAN_eV": 1.15, "final-state_part_in_r²SCAN_eV": -2.23}], "in_r²SCAN": {"bader_charge_without_and_with_the_hole_e": [2.69, 1.84], "species'_gain_of_bader_electrons_with_the_hole": 0.65, "correction_for_the_hole's_images_already_included_eV": -0.04}}, {"line": "Ni 2p3/2", "atom": "Ni5", "which_is": "surface Ni bonded to H and 4 Si, and to Si of the species", "atoms_like_it_with_itself": 2, "bond_lengths_ang": {"H": [1.59], "Si": [2.25, 2.31, 2.39, 2.41], "species Si": [2.21]}, "height_over_the_clean_face's_outermost_heavy_atom_ang": 0.2, "binding_energy_eV": {"r²SCAN": 853.76, "RPBE": 853.69, "PBEsol": 853.67}, "shifts": [{"from": "the substrate's own line", "eV": {"r²SCAN": 0.02, "RPBE": 0.01, "PBEsol": 0.01}, "initial-state_part_in_r²SCAN_eV": -0.08, "final-state_part_in_r²SCAN_eV": 0.1}], "in_r²SCAN": {"bader_charge_without_and_with_the_hole_e": [-0.53, -0.13], "range_of_the_like_atoms'_initial-state_shifts_from_this_one_eV": [0.0, 0.18], "correction_for_the_hole's_images_already_included_eV": 0.0}}, {"line": "Si 2p3/2", "atom": "Si6", "which_is": "surface Si bonded to 4 Ni and Si, and to N of the species", "atoms_like_it_with_itself": 1, "bond_lengths_ang": {"Ni": [2.29, 2.31, 2.31, 2.73], "Si": [2.42], "species N": [1.89]}, "height_over_the_clean_face's_outermost_heavy_atom_ang": 0.0, "binding_energy_eV": {"r²SCAN": 100.17, "RPBE": 100.22, "PBEsol": 100.31}, "shifts": [{"from": "the substrate's own line", "eV": {"r²SCAN": 0.61, "RPBE": 0.54, "PBEsol": 0.55}, "initial-state_part_in_r²SCAN_eV": 0.54, "final-state_part_in_r²SCAN_eV": 0.07}], "in_r²SCAN": {"bader_charge_without_and_with_the_hole_e": [0.86, 0.06], "correction_for_the_hole's_images_already_included_eV": 0.0}}, {"line": "Ni 2p3/2", "atom": "Ni7", "which_is": "surface Ni bonded to H and 5 Si, and to Si of the species", "atoms_like_it_with_itself": 1, "bond_lengths_ang": {"H": [1.59], "Si": [2.31, 2.42, 2.45, 2.72, 2.73], "species Si": [2.31]}, "height_over_the_clean_face's_outermost_heavy_atom_ang": 0.2, "binding_energy_eV": {"r²SCAN": 853.16, "RPBE": 853.14, "PBEsol": 853.15}, "shifts": [{"from": "the substrate's own line", "eV": {"r²SCAN": -0.58, "RPBE": -0.54, "PBEsol": -0.51}, "initial-state_part_in_r²SCAN_eV": -0.4, "final-state_part_in_r²SCAN_eV": -0.18}], "in_r²SCAN": {"bader_charge_without_and_with_the_hole_e": [-0.16, 0.15], "correction_for_the_hole's_images_already_included_eV": 0.0}}], "agreement_of_the_functionals": {"shifts_whose_sign_they_agree_on": 9, "shifts_whose_sign_they_disagree_on": 0, "other_shifts_within_0.1_eV_of_zero_in_one_or_more": 1, "their_mean_span": "0.15 eV, or 15% of the shifts' mean size"}, "clean_face's_top_atoms'_binding_energies_in_r²SCAN_eV": ["Si bonded to 4 Ni and Si, 0.0 Å deep: 98.99", "Ni bonded to 4 Si, 0.0 Å deep: 852.90", "Si bonded to 5 Ni, 0.0 Å deep: 99.49", "Ni bonded to 5 Si, 0.1 Å deep: 852.82", "Ni bonded to 6 Si, 1.4 Å deep: 853.49", "Si bonded to 6 Ni and Si, 1.7 Å deep: 99.35", "Ni bonded to 6 Si, 2.0 Å deep: 853.55"], "structure": {"about": "In Å, with z along the outward normal. The atoms with lines are numbered, and the rest of the species and the slab's nearest atoms follow.", "cell_ang": [[10.179, 0.0, 0.0], [0.0, 11.095, 0.0], [0.0, 0.0, 21.0]], "atoms": ["Si1 0.00 0.00 0.00", "N2 0.91 1.61 -0.20", "Si3 2.73 1.15 0.05", "Si4 0.35 2.95 0.85", "Ni5 -1.30 0.00 -1.79", "Si6 0.37 1.58 -2.02", "Ni7 1.14 -1.02 -1.73", "H 1.32 -1.00 -0.15", "H -1.59 0.49 -0.31", "H -0.19 -0.25 1.45", "H -1.10 2.75 1.07", "H 1.09 2.84 2.12", "H 0.62 4.24 0.17", "H 4.02 -0.03 -0.25", "H 3.33 2.49 0.33", "H 2.54 0.50 1.38", "Ni 3.69 0.10 -1.73", "Si -0.38 -0.94 -3.62", "Ni -1.24 2.56 -3.33", "Ni 1.30 3.16 -3.43", "Si 3.08 -2.24 -2.02", "Si -2.78 0.89 -3.44", "Si -2.17 -2.24 -2.00", "Si 2.23 0.85 -3.37", "Si 0.44 -3.36 -1.97", "Ni 1.33 -2.38 -3.83", "Ni 1.17 -5.54 -1.98", "Ni -3.85 -0.61 -2.11", "Si 5.47 1.52 -2.02", "Si 2.90 -6.91 -2.01", "Si 0.36 2.00 -5.20", "Si -2.18 4.13 -1.88", "Ni -1.31 0.47 -5.23", "Si -5.52 -0.92 -3.60", "Ni 1.21 -0.19 -5.19", "Si -0.35 -6.32 -3.45"]}, "run_times": ["the ground state of a slab in VASP, in PBEsol and then RPBE and then r²SCAN (93 atoms): 1,536 s on 16 vCPUs (AMD EPYC).", "a core hole of a slab in VASP, in PBEsol and then RPBE and then r²SCAN, 7 runs (93 atoms): 1,047 to 2,475 s each on 16 vCPUs (AMD EPYC)."]}